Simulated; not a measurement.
{"series": "Capture at the (+3/+2) level of defects on a site of O in α-quartz SiO₂", "what_changes": "the atom that is put in", "about": "These values are gathered from the members' own records, and the series may have further members that aren't given here. A pair of members is compared in the methods that have both. The methods disagree on it if two put it in opposite orders, each by more than any stated margin, and it's otherwise too close to tell if one is within that margin. Signs are counted likewise. A percentage is null where the mean size is within the margin. Agreement between methods doesn't show that they're right.", "quantities": [{"quantity": "the level above the valence band, in eV", "methods_and_checks": ["DFT, in supercells of 120 to 224 sites, with the screened hybrid HSE06, r²SCAN with 1/ε∞ of exact exchange (DD-r²SCAN), the middle-range hybrid HISS and plain r²SCAN. Each has its own band edges and its own curves, along the line between the two charges' minima. A small v is a vacancy. HSE06's levels passed their lab check, missing 55 measured ones, mostly in Si, Ge and GaN, by 0.13 eV on average (10% of the gap), while HISS's and r²SCAN's failed it. HSE06's differences within a host missed by 0.14 eV, nearly their own mean size, its only three in oxides were about 0.4 eV too shallow, and no gate oxide or silicon nitride was checked."], "members": [{"member": "P_O", "note": "+3 is never the stable charge. Its own record has further notes. In P_O(+3), P has left its site. In P_O(+2), P has left its site.", "HSE06": 1.27, "DD-r²SCAN": 2.69, "HISS": 1.83, "r²SCAN": 0.27}, {"member": "As_O", "note": "Its own record has further notes. In As_O(+3), As has left its site. In As_O(+2), As has left its site. ", "HSE06": 1.26, "DD-r²SCAN": 2.66, "HISS": 1.83, "r²SCAN": 0.33}, {"member": "Te_O", "note": "Its own record has further notes. In Te_O(+3), Te has left its site. It's outside the gap in r²SCAN.", "HSE06": 0.63, "DD-r²SCAN": 1.98, "HISS": 1.21, "r²SCAN": -0.27}], "agreement": {"margin": 0.03, "all methods": {"on_each_member's_sign": {"agree": 2, "disagree": 1}, "on_each_pair's_order": {"agree": 2, "disagree": 0, "too_close_to_tell": 1}}, "DD-r²SCAN against HSE06": {"on_each_member's_sign": {"agree": 3, "disagree": 0}, "on_each_pair's_order": {"agree": 2, "disagree": 0, "too_close_to_tell": 1}, "mean_difference": 1.39, "mean_absolute_difference_as_percent_of_the_mean_size": 132.0, "mean_absolute_difference_in_changes_between_members_as_percent_of_their_mean_size": 10.9}, "HISS against HSE06": {"on_each_member's_sign": {"agree": 3, "disagree": 0}, "on_each_pair's_order": {"agree": 2, "disagree": 0, "too_close_to_tell": 1}, "mean_difference": 0.57, "mean_absolute_difference_as_percent_of_the_mean_size": 54.1, "mean_absolute_difference_in_changes_between_members_as_percent_of_their_mean_size": 3.1}, "r²SCAN against HSE06": {"on_each_member's_sign": {"agree": 2, "disagree": 1}, "on_each_pair's_order": {"agree": 2, "disagree": 0, "too_close_to_tell": 1}, "mean_difference": -0.943, "mean_absolute_difference_as_percent_of_the_mean_size": 89.6, "mean_absolute_difference_in_changes_between_members_as_percent_of_their_mean_size": 15.6}}}, {"quantity": "the mean of the two charges' relaxation energies, in eV", "methods_and_checks": ["DFT, in supercells of 120 to 224 sites, with the screened hybrid HSE06, r²SCAN with 1/ε∞ of exact exchange (DD-r²SCAN), the middle-range hybrid HISS and plain r²SCAN. Each has its own band edges and its own curves, along the line between the two charges' minima. A small v is a vacancy. These missed their lab check: 20 in HSE06, mostly in GaN, were too large by 0.17 eV on average (53% of their mean), as an offset and not a factor, though changes within a host were good to 28%."], "members": [{"member": "P_O", "note": "+3 is never the stable charge. Its own record has further notes. In P_O(+3), P has left its site. In P_O(+2), P has left its site.", "HSE06": 2.32, "DD-r²SCAN": 2.53, "HISS": 2.49, "r²SCAN": 2.14}, {"member": "As_O", "note": "Its own record has further notes. In As_O(+3), As has left its site. In As_O(+2), As has left its site. ", "HSE06": 1.88, "DD-r²SCAN": 2.1, "HISS": 2.04, "r²SCAN": 1.74}, {"member": "Te_O", "note": "Its own record has further notes. In Te_O(+3), Te has left its site. r²SCAN's rests on an extended curve.", "HSE06": 2.06, "DD-r²SCAN": 2.37, "HISS": 2.29, "r²SCAN": 1.87}], "agreement": {"margin": 0.03, "all methods": {"on_each_member's_sign": {"agree": 3, "disagree": 0}, "on_each_pair's_order": {"agree": 3, "disagree": 0}}, "DD-r²SCAN against HSE06": {"on_each_member's_sign": {"agree": 3, "disagree": 0}, "on_each_pair's_order": {"agree": 3, "disagree": 0}, "mean_difference": 0.247, "mean_absolute_difference_as_percent_of_the_mean_size": 11.8, "mean_absolute_difference_in_changes_between_members_as_percent_of_their_mean_size": 22.7}, "HISS against HSE06": {"on_each_member's_sign": {"agree": 3, "disagree": 0}, "on_each_pair's_order": {"agree": 3, "disagree": 0}, "mean_difference": 0.187, "mean_absolute_difference_as_percent_of_the_mean_size": 8.9, "mean_absolute_difference_in_changes_between_members_as_percent_of_their_mean_size": 15.9}, "r²SCAN against HSE06": {"on_each_member's_sign": {"agree": 3, "disagree": 0}, "on_each_pair's_order": {"agree": 3, "disagree": 0}, "mean_difference": -0.17, "mean_absolute_difference_as_percent_of_the_mean_size": 8.1, "mean_absolute_difference_in_changes_between_members_as_percent_of_their_mean_size": 11.4}}}, {"quantity": "the classical barrier to capturing a hole, in eV, where the level is in the gap and the curves give one under 2.5", "methods_and_checks": ["DFT, in supercells of 120 to 224 sites, with the screened hybrid HSE06, r²SCAN with 1/ε∞ of exact exchange (DD-r²SCAN), the middle-range hybrid HISS and plain r²SCAN. Each has its own band edges and its own curves, along the line between the two charges' minima. A small v is a vacancy. These missed their lab check: half of 16 in HSE06 were 0.12 to 2.3 eV where the measured activation energy is under 0.09, so a high one doesn't show that the real capture is slow."], "members": [{"member": "P_O", "note": "+3 is never the stable charge. Its own record has further notes. In P_O(+3), P has left its site. In P_O(+2), P has left its site.", "HISS": 0.04}, {"member": "As_O", "note": "Its own record has further notes. In As_O(+3), As has left its site. In As_O(+2), As has left its site. ", "HSE06": 0.04, "HISS": 0.0}, {"member": "Te_O", "note": "Its own record has further notes. In Te_O(+3), Te has left its site. DD-r²SCAN's rests on an extended curve.", "DD-r²SCAN": 0.01}]}]}